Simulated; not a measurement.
{"formula": "BaMn2Sb2", "space_group": "I4/mmm", "property": "sound speeds, the Debye temperature, and rough estimates of the thermal conductivity", "method": {"name": "Christoffel's equation for sound, starting from the crystal as relaxed in AM05", "program": "VASP 6.6.1", "run_in": "AM05", "by_quantity": ["Debye temperature, longitudinal speed of sound, transverse speed of sound: AM05, from the elastic constants"], "in_general": "The elastic constants, from strained cells in the ground state's own method, give the speeds and the Debye temperature. Cahill's model gives the conductivity of a glass, and Slack's formula a rough one for the crystal, with no scattering calculated and the anharmonicity guessed from Poisson's ratio. In our test on 51 measured crystals, with r²SCAN's elastic constants, Slack's was typically off by a factor of 2.6, either way. The ground state's own program gives the stresses. Our own scripts fit the elastic constants to them, and apply the published formulas."}, "values": {"longitudinal_sound_speed_of_a_polycrystal_in_km/s": 3.34, "shear_sound_speed_of_a_polycrystal_in_km/s": 1.85, "Debye_mean_of_the_sound_speeds_in_km/s": 2.05, "highest_sound_speed_in_any_direction_in_km/s": 3.56, "lowest_sound_speed_in_any_direction_in_km/s": 1.47, "acoustic_impedance_of_a_polycrystal_in_MRayl": 21.4, "Debye_temperature_from_the_elastic_constants_in_K": 208, "least_lattice_thermal_conductivity_at_300_K_by_Cahill's_model_in_W/(m_K)": 0.44, "lattice_thermal_conductivity_at_300_K_by_Slack's_formula_in_W/(m_K)": null}, "structure": {"cell": {"a": 4.309, "c": 13.691}, "sites": [["Ba", "2a", 0, 0, 0], ["Mn", "4d", 0, 0.5, 0.25], ["Sb", "4e", 0, 0, 0.363]], "relaxed_in": "AM05", "starting_structure": "a calculated one from the Materials Project"}, "notes_on_the_results": {"notes": ["Sound, from the elastic constants by VASP's AM05: in a polycrystal 3.34 km/s lengthwise and 1.85 in shear, from a bulk modulus of 42.0 GPa, a shear modulus of 22.0 GPa and a density of 6.41 g/cm³. Its acoustic impedance is 21.4 MRayl.", "The three waves' speeds in km/s are 3.56, 2.03 and 1.97 along a; 2.76, 1.97 and 1.97 along c. Over all directions they range from 1.47 to 3.56.", "Debye temperature: 208 K, from a mean speed of 2.05 km/s, which is over the single crystal's directions and weights the slowest waves most.", "Cahill's model gives 0.44 W/(m K) at 300 K for the conductivity that its lattice would have as a glass, which is roughly the least that it could have.", "In AM05 it is a metal, whose electrons carry and scatter heat, so Slack's estimate is left out."]}, "run_times": {"this_calculation": ["The learned potential PET-OMat, finite-difference Hessian to precondition DFT's relaxation, 5 runs (5 atoms): 11 s each on 4 vCPUs (AMD EPYC), summing to 55 s.", "VASP, AM05 relaxation in a fixed cell for the elastic constants, 5 runs (5 atoms, 16×16×16 k-mesh, spin-polarised): from 15 min (2 steps) to 2.6 h (4 steps) on 16 vCPUs (AMD EPYC), summing to 7.3 h.", "Together these used 116 vCPU-hours."]}}